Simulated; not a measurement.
{"formula": "Cs2CuPuBr6", "space_group": "C2/m", "property": "band gap", "method": {"name": "HSE06, without phonons or spin–orbit coupling", "program": "dft", "known_error": "We have no test on such magnets, and in our tests on four magnetic dioxides of actinides HSE06 missed the measured gap by 0.3 eV on average."}, "notes": ["The least direct gap is taken within one spin.", "Spin–orbit coupling, which is left out, splits a partly filled f shell, and may change this gap markedly.", "Coordinates of k are in the reciprocal axes of the conventional cell.", "The remaining notes are on the crystal's structure and ground state.", "r²SCAN binds monovalent Cu in halides too weakly against divalent Cu and the metal, by 0.3 to 0.5 eV for each Cu atom in our tests against measurement. So it makes the real CuCl, CuBr and CuI unstable, and halides with less Cu too stable.", "A partly filled 5f shell has several states in r²SCAN, and a calculation can end in one that is up to 0.1 eV per atom above the lowest, with another gap and another ranking of the magnetic orders. An order of the 5f electrons can distort a crystal far more here than it really does: in our tests it strained a cubic one by 3.5%.", "r²SCAN puts the filled 5f levels of plutonium too high and the empty ones too low, so the real gap may be much wider than r²SCAN's, as it was by 1.5 to 2 eV in our tests of three dioxides.", "r²SCAN+rVV10 can choose the wrong magnetic order, or give one to a crystal that really has none."], "caution": "The crystal's structure or ground state is in some doubt; see the notes after the results.", "structure": {"cell": {"a": 13.046, "b": 7.859, "c": 6.665, "beta": 91.18}, "sites": [["Cs", "4i", 0.3487, 0, 0.2273], ["Cu", "2a", 0, 0, 0], ["Pu", "2c", 0, 0, 0.5], ["Br", "4i", 0.1527, 0, 0.8183], ["Br", "8j", 0.1025, 0.2587, 0.2825]], "relaxed_in": "r²SCAN+rVV10", "starting_structure": "a calculated one from the Alexandria database"}, "values": {"band_gap_eV": 3.04, "gap_type": "indirect", "valence_top_at": "zone-boundary point k = (0.5, 0.5, −0.5)", "conduction_bottom_at": "zone-boundary point k = (1, 0, 0)", "least_direct_gap_eV": 3.1, "least_direct_gap_at": "zone-boundary point k = (0.5, 0.5, −0.5)", "band_gap_with_spin_orbit_eV": null}, "ground_state": {"method": "r²SCAN+rVV10", "program": "dft", "energy_above_hull_meV_per_atom": 21, "band_gap_eV": 0.98, "band_gap_with_spin_orbit_eV": 0.85, "magnetic_order": "ferromagnetic", "kind_of_order_is_decided_in_this_method": false}, "notes_on_the_results": {"notes": ["Both edges belong to the majority spin.", "HSE06 with spin–orbit coupling isn't set up here for magnets. The change that the coupling makes in r²SCAN+rVV10 would leave a gap of 2.91 eV, but what it does to this partly filled shell there needn't hold in HSE06.", "The remaining notes are on the crystal's structure and ground state.", "The crystal's relaxation began in space group P-3m1 with 10 atoms in the primitive cell, and didn't keep that symmetry.", "The ground state's moments on plutonium are the spins alone, without the orbital moments that spin–orbit coupling brings. The real moments on plutonium, and their order, may be quite different, or they may vanish.", "The magnetic order is undecided, since the lowest states are too close to rank with confidence."]}, "run_times": {"this_property": ["HSE06 single point with band energies, 2 runs (10 atoms, 36 k-points, bands at 5 k-points, spin-polarised): 4.9 to 15 min each on 16 vCPUs.", "PBEsol+U single point, 2 runs (10 atoms, 9 k-points, spin-polarised): 9 to 16 s each on 4 vCPUs (AMD EPYC).", "PBEsol+U search for the lowest filling of the orbitals (10 atoms, 9 k-points, spin-polarised, light settings): 48 s on 4 vCPUs (AMD EPYC).", "Together these used 5.3 vCPU-hours."]}}